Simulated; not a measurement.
{"formula": "Ba2As6O11", "space_group": "P1", "property": "refractive index and optical absorption", "method": {"name": "r²SCAN by independent particles, moved to HSE06's gap, without excitons, local fields, phonons or spin–orbit coupling", "program": "dft", "known_error": "In our tests on 54 crystals with direct gaps over 1.2 eV, it missed the refractive index measured below the gap by 3% on average, while Abbe numbers were about a quarter too high, and absorption near the edge was often only half the measured."}, "notes": ["Coordinates of k are in the reciprocal axes of the conventional cell.", "The remaining notes are on the crystal's structure and ground state.", "The gap in r²SCAN is typically 20 to 30% too narrow, by our tests."], "values": {"refractive_index_at_long_wavelengths": 1.91, "electronic_permittivity": 3.66, "refractive_index_at_589_nm": 1.96, "refractive_index_at_589_nm_by_polarisation": {"at 5° from c": 1.9, "at 27° from a": 1.98, "at 25° from b": 2.0}, "birefringence_at_long_wavelengths": 0.085, "birefringence_at_589_nm": 0.094, "abbe_number": 28, "onset_of_direct_absorption_at_1_per_μm_eV": 4.62, "onset_above_band_gap_eV": 0.12, "onset_of_direct_absorption_at_10_per_μm_eV": 4.87, "direct_absorption_at_589_nm_per_μm": 0, "efficiency_of_an_ideal_solar_cell_0.5_μm_thick_by_direct_absorption_percent": 0.0}, "structure": {"cell": {"a": 5.278, "b": 7.129, "c": 9.105, "alpha": 71.04, "beta": 86.42, "gamma": 82.83}, "sites": [["Ba", "1a", 0, 0, 0], ["Ba", "1a", 0.4692, 0.6168, 0.8624], ["As", "1a", 0.0404, 0.897, 0.5439], ["As", "1a", 0.4887, 0.7026, 0.3467], ["As", "1a", 0.499, 0.1804, 0.2658], ["As", "1a", 0.507, 0.166, 0.7059], ["As", "1a", 0.969, 0.4379, 0.1805], ["As", "1a", 0.9818, 0.4286, 0.6164], ["O", "1a", 0.1142, 0.9579, 0.7], ["O", "1a", 0.2365, 0.71, 0.2395], ["O", "1a", 0.2379, 0.2655, 0.1332], ["O", "1a", 0.2361, 0.3325, 0.7545], ["O", "1a", 0.3532, 0.7672, 0.5164], ["O", "1a", 0.5249, 0.9853, 0.881], ["O", "1a", 0.597, 0.9484, 0.2354], ["O", "1a", 0.7231, 0.3052, 0.1222], ["O", "1a", 0.7378, 0.3207, 0.753], ["O", "1a", 0.9052, 0.6612, 0.6535], ["O", "1a", 0.964, 0.62, 0.0066]], "relaxed_in": "r²SCAN", "starting_structure": "a calculated one from the Alexandria database"}, "ground_state": {"method": "r²SCAN", "program": "dft", "energy_above_hull_meV_per_atom": 0, "magnetic_order": "none"}, "notes_on_the_results": {"notes": ["Every transition is moved up by 0.81 eV, which makes the least direct gap 4.62 eV, as in HSE06. The band gap in HSE06 is 4.49 eV, and without phonons nothing is absorbed between the two.", "The transition across r²SCAN's least direct gap, at a point near k = (0.26, 0.07, −0.24), is weak: its Kane energy 2|p|²/m is 0.26 eV, as a mean over polarisations. The first transition at that point whose mean Kane energy is 1 eV or more lies 1.89 eV higher.", "Some polarisation reaches 1 per μm at 4.62 eV, and at 4.83 eV all of them do, a spread of 0.22 eV. The first polarisation lies at 43° from a and the last at 44° from c, 83° apart.", "Up to 12 eV, the mean ε₂, smoothed, has peaks of 3.8 at 7.1 eV and 3.7 at 9.0 eV.", "The onsets share the error of HSE06's gap. In our tests on crystals other than halides to which it gave 4 to 6 eV, HSE06 missed 14 measured band gaps by 0.4 eV on average, nearly always too narrow, and 28 edges of absorption by as much, either way."]}, "run_times": {"this_property": ["HSE06 single point with band energies (19 atoms, 18 k-points, bands at 7 k-points): 46 s on 16 vCPUs (AMD EPYC).", "r²SCAN single point with independent-particle optics, 2 runs (19 atoms, 60 k-points): 23 s (1 k-point for the optics, 46 empty bands) and 12 min (75 empty bands) on 16 vCPUs (AMD EPYC).", "Together these used 3.4 vCPU-hours."]}}